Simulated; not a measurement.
{"formula": "PdRuO4", "space_group": "Cmmm", "property": "magnetocrystalline anisotropy and orbital moments", "method": {"name": "r²SCAN with spin–orbit coupling, by second variation with a local stand-in for r²SCAN's exchange–correlation kernel in the spins' response", "program": "dft", "known_error": "On 20 ferromagnetic metals in our tests, given their measured structures and orders, it had the measured easy direction for 15 and the anisotropy constant within a factor of two for 10, but another order can reverse its sign."}, "notes": ["These values belong to the calculated collinear order, which may well not be the real one, and another order would have others.", "The finest k-mesh has 2,744 points, with 80 empty bands and a smearing of 0.1 eV.", "An element's sites are numbered as they come in the structure.", "The remaining notes are on the crystal's structure and ground state.", "Without a U, r²SCAN can turn an insulating oxide or halide with moments into a metal.", "r²SCAN can give a metal moments that are too large, or that the real one lacks, and can choose the wrong order."], "caution": "The crystal's structure or ground state is in some doubt; see the notes after the results.", "values": {"anisotropy_constant_MJ_per_m3": null}, "structure": {"cell": {"a": 6.417, "b": 6.397, "c": 3.11}, "sites": [["Pd", "2a", 0, 0, 0], ["Ru", "2c", 0.5, 0, 0.5], ["O", "4h", 0.1975, 0, 0.5], ["O", "4i", 0, 0.3119, 0]], "relaxed_in": "r²SCAN", "starting_structure": "a calculated one from the Open Quantum Materials Database"}, "ground_state": {"method": "r²SCAN", "program": "dft", "energy_above_hull_meV_per_atom": 0, "magnetic_order": "antiferromagnetic"}, "notes_on_the_results": {"notes": ["None of the figures below is given as a value, since it is an oxide or a halide that comes out as a metal, which is often false and then spoils the anisotropy.", "Spin–orbit coupling is added to the collinear state by second variation. In r²SCAN the spin moments within atomic spheres are Ru ±0.97, O1 ±0.08 μB.", "The easiest direction comes out as b. Spins along c cost 0.92 meV per magnetic atom more, and along a, the hardest, 5.18. The barrier between the first two is K = 2.31 MJ/m³, to within about 0.06 from the k-points and their smearing.", "Orbital moments within atomic spheres, in second variation, with the spins along b and then along c, and positive where parallel to the atom's spin: Ru 0.017 and 0.021; O1 0.001 and 0.006 μB.", "In the calculated order, spins are opposed in all of the Ru–Ru pairs at 3.11 Å. The real crystal's pattern can be another.", "The remaining notes are on the crystal's structure and ground state.", "The ground state leaves out spin–orbit coupling, which is strong on Ru, and can change or remove the moments, and with them the order and any gap."]}, "run_times": {"this_property": ["r²SCAN single point with force-theorem magnetic anisotropy, 2 runs (12 atoms, 7×7×7 k-mesh, spin-polarised): 39 s and 82 s (14×14×14 k-mesh for the non-self-consistent bands) on 16 vCPUs (AMD EPYC).", "pymatgen, Ewald sums of magnetic dipoles: 1 s on 4 vCPUs (AMD EPYC).", "Together these used 32 vCPU-minutes."]}}